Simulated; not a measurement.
{"formula": "Sm2Mn2Fe15", "space_group": "R-3m", "property": "magnetic moments under pressure", "method": {"name": "r²SCAN, from cells of slightly less and more volume with the shape and atoms relaxed, at 0 K", "program": "our DFT code", "known_error": "In our tests of r²SCAN on three strongly magnetic metals, the net moment's fall with pressure was within 12% of the measured one in two of them, but three times too small in YFe₂, and in 29 crystals whose d ln m/d ln V was 1 or more, another meta-GGA found no magnetic order in half, and typically differed by a factor of two in the rest; none of those tests used our PAW files with 4f in the core."}, "notes": ["The remaining notes are on the crystal's structure and ground state.", "Sm is calculated as trivalent, with its 4f electrons held in the core, so their moment and levels are left out. Its PAW file is pslibrary's, regenerated with an added f projector that was set by agreement with VASP.", "r²SCAN puts the magnetic metals Cr, Fe and Co too low in energy beside many of their compounds, so one that has been made can seem unstable, most of all where that element is among its competing phases.", "r²SCAN can give a metal moments that are too large, or that the real one lacks, and can choose the wrong order."], "caution": "Some of these results are doubtful; see the notes after them.", "structure": {"cell": {"a": 8.675, "c": 12.416}, "sites": [["Sm", "6c", 0, 0, 0.3437], ["Mn", "6c", 0, 0, 0.1026], ["Fe", "9d", 0.5, 0, 0.5], ["Fe", "18f", 0.295, 0, 0], ["Fe", "18h", 0.1671, 0.8329, 0.1762]], "relaxed_in": "r²SCAN", "starting_structure": "a calculated one from the Materials Project"}, "values": {"log_moment_slope_with_log_volume": 0.6, "hydrostatic_bulk_modulus_GPa": 126}, "ground_state": {"method": "r²SCAN", "program": "our DFT code", "energy_above_hull_meV_per_atom": 63, "magnetic_order_without_4f_moments": "ferromagnetic"}, "notes_on_the_results": {"notes": ["With 2% less and more volume (steps of 0.02 in ln V), and the shape and atoms relaxed, in the same magnetic order, the pressure changes by +2.63 and −2.40 GPa, which is a bulk modulus of 126 GPa. Each 1% of volume changes a by 0.35% and c by 0.29%.", "The integral of the spin density's size, which is 2.80 μB per atom, changes by −1.21% when squeezed and by +1.18% when stretched, so d ln m/d ln V is 0.60. The net moment changes by −0.325 and +0.325 μB per formula unit.", "Its elastic constants give a hydrostatic bulk modulus of 119 GPa instead, so the modulus and any slopes are rough."]}, "run_times": {"this_property": ["Our DFT code, r²SCAN relaxation in a fixed cell, 7 runs (19 atoms, 400 k-points, spin-polarised): from 55 s (3 steps) to 1.8 min (4 steps) on 16 vCPUs (AMD EPYC), summing to 9.1 min."]}}